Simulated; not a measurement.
{"formula": "PbPa2F11", "space_group": "Ibam", "property": "plasma frequency and Fermi velocity", "method": {"name": "r²SCAN", "program": "The DFT code and BoltzTraP2 26.3.1", "known_error": "In our tests on 28 metals, its plasma frequencies missed the measured ones by 13% in the median and were mostly too high, most of all in the magnets Fe and FeSn, at 1.7 and 2.6 times the measured."}, "notes": ["BoltzTraP2 interpolated the bands from 195 irreducible k-points. The sums over the Fermi surface are at 300 K, without spin–orbit coupling. The plasma frequency is Drude's, unscreened. All electrons are taken to have one mean free path λ, which isn't calculated. Correlations that make electrons heavier are left out.", "In reality an actinide's 5f bands are much changed by spin–orbit coupling and by correlation, which are left out, so these figures are only a rough guide wherever those bands reach the Fermi level.", "These are the figures of the magnetic order that is given, and can change much with that order.", "The remaining notes are on the crystal's structure and ground state.", "Few compounds of Pa have been made, so a missing competing phase is likelier than usual.", "A partly filled 5f shell has several states in r²SCAN, and a calculation can end in one that is up to 0.1 eV per atom above the lowest, with another gap and another ranking of the magnetic orders.", "r²SCAN can give a metal moments that are too large, or that the real one lacks, and can choose the wrong order."], "caution": "Some of these results are doubtful; see the notes after them.", "values": {"plasma_frequency_eV": 0.14, "rms_fermi_velocity_1e5_m_per_s": 0.17, "resistivity_times_mean_free_path_1e-16_ohm_m2": 432, "lowest_plasma_frequency_eV": 0.06, "highest_plasma_frequency_eV": 0.19, "resistivity_times_mean_free_path_along_best_axis_1e-16_ohm_m2": 258, "resistivity_times_mean_free_path_along_worst_axis_1e-16_ohm_m2": null, "spin_polarisation_of_current_percent": 100}, "structure": {"cell": {"a": 8.542, "b": 10.661, "c": 11.596}, "sites": [["Pb", "4a", 0, 0, 0.25], ["Pa", "8j", 0.1457, 0.3189, 0], ["F", "4d", 0.5, 0, 0], ["F", "8j", 0.1297, 0.7157, 0], ["F", "16k", 0.0962, 0.1877, 0.1354], ["F", "16k", 0.2346, 0.0749, 0.3702]], "relaxed_in": "r²SCAN", "starting_structure": "a calculated one from the Alexandria database"}, "ground_state": {"method": "r²SCAN", "program": "dft", "energy_above_hull_meV_per_atom": 25, "magnetic_order": "ferromagnetic", "kind_of_order_is_decided_in_this_method": false}, "notes_on_the_results": {"notes": ["The plasma frequency is 0.19 eV along b, 0.15 along a and 0.06 along c, with a root mean square of 0.14.", "The resistivity times λ is 258 × 10⁻¹⁶ Ω m² along b, 389 along a and 2000 along c, with a harmonic mean of 432. A product of over 999 isn't given as a value, since it is only rough, and the k-mesh's noise can make it far too low.", "The mean plasma frequency is 0.14 eV for the majority spin and 0.00 eV for the minority spin, which add in squares. In these sums the two spins have 0.50 and 0.00 states per eV and atom. With one relaxation time, the current's spin polarisation is 100%, in favour of the majority spin.", "A plasma frequency under 0.2 eV may be mostly the k-mesh's noise.", "The remaining notes are on the crystal's structure and ground state.", "The ground state's moments on protactinium are the spins alone, without the orbital moments that spin–orbit coupling brings. The real moments on protactinium, and their order, may be quite different, or they may vanish.", "The magnetic order is undecided, since the lowest states are too close to rank with confidence.", "The ground state's Fermi level lies less than 0.1 eV above a gap of about 3.5 eV, with 2 electrons between them for every 28 atoms, and less than 0.1 eV below a gap of about 0.7 eV, with 2 holes between them for every 28 atoms. r²SCAN puts the filled 5f levels of protactinium too high and the empty ones too low, which can close a gap, and then makes its magnetic order unreliable. Such salts are usually insulators, so the real crystal may well have a gap."]}, "run_times": {"this_property": ["r²SCAN single point with band energies, 5 runs (28 atoms, 192 k-points, spin-polarised): from 56 s (bands at 195 k-points) to 3.0 min (bands at 320 k-points) on 16 vCPUs, summing to 8.7 min.", "BoltzTraP2, band interpolation and Boltzmann transport, 3 runs (28 atoms, 4 bands): from 3 s (33 irreducible k-points) to 3 s (195 irreducible k-points) on 4 vCPUs (AMD EPYC), summing to 9 s.", "Together these used 2.3 vCPU-hours."]}}